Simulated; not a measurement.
{"formula": "Ba2CuHgO4", "space_group": "P4/mmm", "property": "Bader charges", "method": {"name": "r²SCAN+U (U = 3 eV on Cu), with Bader's analysis of the density", "program": "our DFT code", "known_error": "In our tests on over 100 crystals, our DFT code's and VASP's mean charges of an element differed by 0.01 e in the median, and by about 0.3 e at most, in perchlorates, where our DFT code's match a calculation with all the electrons."}, "notes": ["Sites are numbered by element in the order of the structure's list, and are given only where an element's atoms differ by 0.05 e or more.", "A Bader charge is not an oxidation state: in a salt it's usually smaller, and in an alloy it also counts how the atoms share the space.", "Our own script averages the atoms' charges, and gives any maximum of the density on a bond between two like atoms of a non-metal or metalloid to those atoms.", "The values leave out spin–orbit coupling.", "The remaining notes are on the crystal's structure and ground state.", "In our tests on ten oxides and oxychlorides of divalent Cu, the gap in r²SCAN with a U missed measured ones by 0.4 eV on average, and was from 1.0 too narrow to 0.4 too wide.", "r²SCAN+U can choose the wrong magnetic order, or give one to a crystal that really has none."], "structure": {"cell": {"a": 3.9, "c": 9.603}, "sites": [["Ba", "2g", 0, 0, 0.1956], ["Cu", "1c", 0.5, 0.5, 0], ["Hg", "1d", 0.5, 0.5, 0.5], ["O", "2f", 0, 0.5, 0], ["O", "2h", 0.5, 0.5, 0.2944]], "relaxed_in": "r²SCAN+U (U = 3 eV on Cu)", "starting_structure": "a calculated one from the Materials Project"}, "values": {"mean_charges_e": {"Ba": 1.55, "Cu": 1.09, "Hg": 0.67, "O": -1.22}, "charges_of_unlike_sites_e": {"O1": -1.28, "O2": -1.16}, "mean_basin_volumes_Å3": {"Ba": 24.1, "Cu": 10.1, "Hg": 32.1, "O": 13.9}}, "ground_state": {"method": "r²SCAN+U", "program": "our DFT code", "energy_above_hull_meV_per_atom": 0, "magnetic_order": "antiferromagnetic"}, "run_times": {"this_property": ["Our DFT code, r²SCAN+U single point with Bader charges (16 atoms, 147 k-points, spin-polarised): 67 s on 4 vCPUs (AMD EPYC)."]}}